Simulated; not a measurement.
{"material": "amorphous Ge₄₉Sb₇Se₂₂Te₂₂", "nominal_atomic_percent": {"Ge": 49.0, "Sb": 7.0, "Se": 22.0, "Te": 22.0}, "how_its_cells_were_made": "A learned potential (a NEP) cooled 6 melts of about 100 atoms (starting temperature 1200 K) at 0.7 K/ps, under 0.3 GPa, and another, PET-MAD, annealed them. VASP, in r²SCAN+rVV10 without spin, then relaxed each glass's atoms and volume at 0 K. The melts were cooled under a load, which was chosen to bring six trial glasses near their measured densities. So fast a quench leaves more disorder than a real glass has, and the composition may really crystallise or unmix.", "cell": "Number 6 of 6. One cell's values scatter about the glass's.", "atoms_in_the_cell": {"Ge": 49, "Sb": 8, "Se": 22, "Te": 22}, "structure": {"method": "A learned potential's quench, last relaxed in r²SCAN+rVV10 by our DFT code.", "cubic_cell_side_angstrom": 14.247, "positions_angstrom": {"Ge": [[6.0, 5.04, 13.5], [11.92, 8.24, 10.38], [8.37, 12.33, 8.29], [4.68, 1.37, 4.96], [1.71, 10.08, 12.23], [3.43, 13.39, 12.39], [12.57, 13.32, 7.98], [11.63, 9.43, 6.23], [13.07, 7.02, 8.11], [8.03, 1.23, 10.63], [4.37, 2.33, 1.35], [8.16, 8.54, 9.02], [4.8, 11.69, 8.23], [10.08, 8.7, 12.15], [14.21, 0.86, 12.88], [4.77, 4.38, 2.68], [1.15, 7.77, 11.34], [11.67, 7.65, 1.04], [3.2, 9.85, 1.42], [4.97, 3.85, 5.12], [3.15, 4.86, 6.53], [2.56, 0.11, 5.74], [13.04, 5.45, 1.1], [3.23, 12.21, 2.06], [3.4, 6.17, 8.79], [5.66, 0.14, 10.8], [7.98, 4.36, 8.11], [11.5, 11.66, 4.94], [8.76, 9.92, 3.93], [13.5, 2.63, 3.68], [2.08, 6.3, 4.81], [2.18, 5.79, 12.49], [6.33, 8.62, 7.39], [11.66, 3.55, 0.04], [1.12, 10.57, 4.71], [10.19, 7.16, 5.86], [11.72, 0.43, 10.07], [1.05, 13.44, 9.51], [0.04, 10.84, 14.02], [13.97, 6.61, 5.59], [3.18, 13.64, 8.05], [11.91, 10.23, 0.78], [14.16, 14.1, 6.06], [1.2, 4.87, 0.45], [5.71, 0.79, 2.77], [5.62, 12.8, 1.77], [13.06, 10.84, 7.89], [0.5, 2.8, 8.94], [11.34, 3.03, 10.63]], "Sb": [[4.73, 1.44, 8.63], [9.08, 0.25, 0.34], [1.71, 2.18, 0.98], [7.59, 4.35, 5.47], [4.85, 8.23, 2.66], [7.94, 5.57, 11.72], [2.79, 6.1, 2.23], [7.41, 7.25, 5.34]], "Se": [[9.07, 2.28, 8.64], [2.53, 11.73, 10.63], [6.29, 12.11, 10.08], [1.7, 2.96, 6.81], [12.7, 13.52, 11.92], [1.63, 2.54, 3.53], [1.13, 7.51, 8.88], [13.3, 8.7, 4.56], [3.23, 12.34, 4.51], [12.7, 1.74, 5.67], [10.08, 6.79, 13.63], [9.54, 13.58, 10.52], [1.1, 10.91, 7.19], [13.26, 3.18, 12.34], [13.62, 12.61, 4.18], [9.72, 10.29, 8.85], [4.31, 6.71, 13.15], [13.25, 7.33, 12.24], [1.9, 0.86, 11.23], [13.13, 10.35, 10.24], [0.96, 9.11, 1.26], [10.2, 10.71, 13.41]], "Te": [[6.55, 0.64, 6.6], [4.16, 10.21, 13.26], [1.26, 13.16, 0.56], [5.15, 2.61, 13.16], [6.8, 10.43, 2.1], [9.16, 2.56, 12.69], [8.24, 1.45, 2.73], [10.33, 11.73, 2.59], [12.44, 1.47, 1.61], [9.68, 6.33, 8.79], [12.56, 5.06, 3.74], [9.8, 7.56, 3.03], [6.56, 11.02, 6.31], [7.44, 8.5, 11.59], [2.52, 4.14, 10.34], [10.37, 13.48, 6.42], [12.63, 4.39, 8.4], [6.06, 4.59, 9.82], [6.98, 5.35, 1.63], [3.49, 8.52, 5.18], [6.76, 13.21, 13.72], [4.25, 9.17, 8.9]]}}, "density": {"method": "The volume that VASP's r²SCAN+rVV10 gave after the learned potential's quench.", "known_error": "It was about 4% under the measured density in 32 chalcogenide glasses and films.", "g_per_cm3": 5.21}, "thermal_conductivity": {"method": "Calculated by the harmonic theory of Allen and Feldman, in r²SCAN+rVV10 without spin, by our plane-wave PAW DFT code. That relaxed the cell's atoms again at its volume, to 0.003 eV/Å, and found its force constants by perturbation theory, at 300 eV and Γ. They were interpolated to 4×4×4 wavevectors. The long-ranged forces of the Born charges are left out in this cell, where the filled and empty levels at that k-point, which may be a defect's, lie within 0.5 eV, and the levels there are smeared by 0.05 eV. A mode's diffusivity sums its couplings to the others by the heat flux, and we gave that sum's delta function a Gaussian's standard deviation of 0.37 meV, which is four spacings of the lower half of the modes. The modes have Bose–Einstein statistics, and the structure is frozen at every temperature. Anharmonicity, the long free paths of sound waves, any electrons' heat and a film's interfaces are left out.", "known_error": "It usually reads low, and it failed its check on changes. For about 35 chalcogenide glasses and films at room temperature, it gave a median of about 0.75 of the measured value, and 0.6 to 1.15 for eight in ten. Most bulk selenides read about 0.7, as did Ge₂Sb₂Te₅, the best-measured film, while one laboratory's films and two Te-rich glasses mostly read high. It followed the changes among bulk Ge–Ga–Se glasses, but among like tellurides it did worse than assuming none. Other temperatures are unchecked, and many such glasses soften or crystallise below 600 K.", "at_300_k_w_per_m_k": 0.178, "along_x_y_and_z_at_300_k_w_per_m_k": [0.17, 0.19, 0.174], "by_temperature_w_per_m_k": {"100 K": 0.161, "150 K": 0.171, "200 K": 0.175, "250 K": 0.177, "300 K": 0.178, "400 K": 0.179, "500 K": 0.18, "600 K": 0.18}}, "run_times": ["r²SCAN+rVV10 relaxation, perturbation theory and Allen–Feldman sums in our DFT code (101 atoms): 947 s on 16 vCPUs (AMD EPYC)."]}